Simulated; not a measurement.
{"formula": "PuTiF6", "space_group": "P-1", "property": "band gap", "method": {"name": "HSE06, without phonons or spin–orbit coupling", "program": "dft", "known_error": "We have no test on such magnets, and in our tests on four magnetic dioxides of actinides HSE06 missed the measured gap by 0.3 eV on average."}, "notes": ["Excitations within a partly filled d shell can absorb light far below this gap.", "Spin–orbit coupling, which is left out, splits a partly filled f shell, and may change this gap markedly.", "Coordinates of k are in the reciprocal axes of the conventional cell.", "The remaining notes are on the crystal's structure and ground state.", "A partly filled 5f shell has several states in r²SCAN, and a calculation can end in one that is up to 0.1 eV per atom above the lowest, with another gap and another ranking of the magnetic orders.", "r²SCAN puts the filled 5f levels of plutonium too high and the empty ones too low, so the real gap may be much wider than r²SCAN's, as it was by 1.5 to 2 eV in our tests of three dioxides.", "r²SCAN+U can choose the wrong magnetic order, or give one to a crystal that really has none.", "With a U, an order of the d orbitals can distort a crystal far more than it really does."], "caution": "The crystal's structure or ground state is in some doubt; see the notes after the results.", "structure": {"cell": {"a": 5.319, "b": 5.347, "c": 6.021, "alpha": 116.16, "beta": 90.37, "gamma": 119.27}, "sites": [["Pu", "1a", 0, 0, 0], ["Ti", "1f", 0.5, 0, 0.5], ["F", "2i", 0.1291, 0.8669, 0.2731], ["F", "2i", 0.2769, 0.8725, 0.7376], ["F", "2i", 0.4034, 0.5526, 0.2765]], "relaxed_in": "r²SCAN+U (U = 1.4 eV on Ti)", "starting_structure": "a calculated one from the Alexandria database"}, "values": {"band_gap_eV": 3.1, "gap_type": "direct", "valence_top_at": "zone-boundary point k = (0, 0, 0.5)", "conduction_bottom_at": "zone-boundary point k = (0, 0, 0.5)", "least_direct_gap_eV": 3.1, "band_gap_with_spin_orbit_eV": null, "sizes_of_the_largest_moments_within_atomic_spheres_μB": {"Pu": 4.39, "Ti": 0.72}}, "ground_state": {"method": "r²SCAN+U", "program": "dft", "energy_above_hull_meV_per_atom": 92, "band_gap_eV": 1.1, "band_gap_with_spin_orbit_eV": 0.91, "magnetic_order": "ferromagnetic", "kind_of_order_is_decided_in_this_method": false}, "notes_on_the_results": {"notes": ["Both edges belong to the majority spin.", "HSE06 with spin–orbit coupling isn't set up here for magnets. The change that the coupling makes in r²SCAN+U would leave a gap of 2.91 eV, but what it does to this partly filled shell there needn't hold in HSE06.", "The remaining notes are on the crystal's structure and ground state.", "The crystal's relaxation moved far from the starting structure.", "The crystal's relaxation began in space group Fm-3m with 8 atoms in the primitive cell, and didn't keep that symmetry.", "The ground state's moments on plutonium are the spins alone, without the orbital moments that spin–orbit coupling brings. The real moments on plutonium, and their order, may be quite different, or they may vanish.", "The magnetic order is undecided, since the lowest states are too close to rank with confidence."]}, "run_times": {"this_property": ["HSE06 single point with band energies, 2 runs (8 atoms, 60 k-points, bands at 8 k-points, spin-polarised): 2.5 to 4.7 min each on 16 vCPUs (Intel Xeon).", "PBEsol+U single point, 2 runs (8 atoms, 3×3×3 k-mesh, spin-polarised): 11 to 24 s each on 4 vCPUs (Intel Xeon).", "PBEsol+U search for the lowest filling of the orbitals (8 atoms, 3×3×3 k-mesh, spin-polarised, light settings): 54 s on 4 vCPUs (Intel Xeon).", "Together these used 2.0 vCPU-hours."]}}